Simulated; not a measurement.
{"formula": "SbSe2", "space_group": "C2/m", "property": "one free layer's structure and bands, and the energy to peel it off the crystal", "method": {"name": "r²SCAN+rVV10, with HSE06 for the gap that is marked so", "program": "dft", "known_error": "In our tests its exfoliation energies lay within the wide scatter of measurements for three crystals and 35% under the one measurement for a fourth, the gaps of 11 monolayers were on average a fifth narrower than tunnelling spectra give on a substrate (which itself narrows them), and the ionisation energies of three dichalcogenides were within 0.15 eV of the usual values on a substrate, so that with the narrow gaps their affinities came out 0.4 to 0.6 eV too large, while wide-gap BN's ionisation energy was 1.5 eV too small. Those tests were all without HSE06."}, "notes": ["Here k is in the reciprocal vectors of the layer's cell.", "The layer's other figures leave out spin–orbit coupling.", "The shortest contact between the crystal's layers is Se–Se.", "The layer was relaxed with about 14 Å of vacuum between its images, keeping its symmetry, and wasn't tested for distortions or unstable vibrations. Its cell is converged to about 0.3% by its stress, with any steps made between relaxations in fixed cells.", "The space group and the ground state are the bulk crystal's, as are the sizes of the errors in the later notes, though their warnings about the method hold for the layer too.", "The remaining notes are on the crystal's structure and ground state.", "Without spin–orbit coupling, a narrow gap in r²SCAN+rVV10 of a compound of Sb, Te, Hg or Tl can be too wide as well as too narrow."], "caution": "Some of these results are doubtful; see the notes after them.", "values": {"exfoliation_energy_meV_per_Å2": 19.8, "exfoliation_energy_meV_per_atom": 107, "layer_band_gap_eV": 1.34, "layer_gap_is_direct": false, "layer_least_direct_gap_eV": 1.83, "layer_valence_top_at": "a point near k = (0.19, 0.4)", "layer_conduction_bottom_at": "a point near k = (0, 0.42)", "layer_band_gap_hse06_eV": 1.69, "layer_band_gap_with_spin_orbit_eV": 1.28, "layer_ionisation_energy_eV": 5.25, "layer_electron_affinity_eV": 3.91, "layer_magnetic_order": "none", "layer_thickness_between_outermost_nuclei_Å": 3.17, "layer_strain_when_freed_percent": {"least": -2.4, "greatest": 0.6}, "layer_spacing_in_the_crystal_Å": 5.25, "shortest_contact_between_layers_Å": 3.3}, "structure": {"free_layer": {"layer_group_in_its_standard_setting": "c2/m11", "cell": {"a": 4.057, "b": 8.117, "gamma": 104.47}, "columns": ["element", "x", "y", "height_Å"], "atoms": [["Sb", 0.148, 0.2959, -0.536], ["Sb", 0.852, 0.7041, 0.536], ["Se", 0.7603, 0.5205, -1.585], ["Se", 0.4469, 0.8939, -0.844], ["Se", 0.5531, 0.1061, 0.844], ["Se", 0.2397, 0.4795, 1.585]], "relaxed_in": "r²SCAN+rVV10"}, "bulk_crystal": {"cell": {"a": 11.286, "b": 4.031, "c": 7.951, "beta": 109.72}, "sites": [["Sb", "4i", 0.1056, 0, 0.3264], ["Se", "4i", 0.3463, 0, 0.3961], ["Se", "4i", 0.389, 0, 0.927]], "relaxed_in": "r²SCAN+rVV10", "starting_structure": "a calculated one from the Alexandria database"}}, "ground_state": {"method": "r²SCAN+rVV10", "program": "dft", "energy_above_hull_meV_per_atom": 10, "magnetic_order": "none"}, "notes_on_the_results": {"notes": ["Where the edges lie is less sure than the gap, since other valleys may come close.", "In HSE06, by the DFT code, at the same positions and without spin–orbit coupling, the layer's gap is 1.69 eV, indirect by 0.56 eV. The crystal's gap in HSE06 is 1.21 eV.", "In the DFT code's r²SCAN+rVV10, the layer's gap is 1.28 eV with spin–orbit coupling and 1.34 eV without.", "The remaining notes are on the crystal's structure and ground state.", "The crystal lies 10 meV per atom above another structure of this formula, one built by analogy with a form of BiSe₂, in space group C2/m too but with its atoms arranged differently."]}, "run_times": {"this_property": ["r²SCAN+rVV10 single point, 6 runs (6 atoms): from 11 s (15 k-points, cell with vacuum) to 39 s (18 k-points, cell with vacuum) on 4 vCPUs, summing to 2.6 min.", "r²SCAN+rVV10 single point, 13 runs (6 atoms, 224 k-points): 5 to 18 s each on 16 vCPUs, summing to 2.1 min.", "r²SCAN+rVV10 relaxation in a fixed cell, 5 runs (6 atoms, 32 k-points, cell with vacuum): from 22 s (3 steps) to 54 s (6 steps) on 16 vCPUs, summing to 3.4 min.", "r²SCAN+rVV10 single point with band energies, 4 runs (6 atoms, 18 k-points, cell with vacuum): from 8 s to 17 s (both of those: bands at 65 k-points) on 16 vCPUs, summing to 49 s.", "HSE06 single point with band energies (6 atoms, 24 k-points, bands at 4 k-points, cell with vacuum): 1.8 min on 32 vCPUs (Intel Xeon).", "HSE06 single point with band energies (6 atoms, 108 k-points, bands at 7 k-points): 77 s on 16 vCPUs (AMD EPYC).", "r²SCAN+rVV10+SOC single point with band energies (6 atoms, 15 k-points, bands at 13 k-points, cell with vacuum): 42 s on 16 vCPUs (AMD EPYC).", "Together these used 3.3 vCPU-hours."]}}